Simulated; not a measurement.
{"formula": "CuN3", "space_group": "I4_1/amd", "property": "the electronic and static permittivities, Born charges and optical vibrations at Γ", "method": {"name": "the dielectric response, starting from the crystal as relaxed in BLYP", "program": "our DFT code", "run_in": "BLYP", "as_run": ["Our DFT code calculated the response to a field and the vibrations at Γ by perturbation theory in BLYP, for the relaxed crystal."], "by_quantity": ["birefringence: BLYP, of the electrons alone, at long wavelengths; in size", "refractive index: BLYP, of the electrons alone, at long wavelengths"], "in_general": "Perturbation theory gives the electronic permittivity and, except in most magnets, the Born charges. Where it can't take the ground state's functional, another stands in. Harmonic vibrations give the ions' part. Against measurements, r²SCAN's electronic permittivity was typically 5% off (HSE06's 2%), at worst 31% high or 66% low, and the top frequency 3%. Across 120 crystals, r²SCAN's static permittivity was typically 4% off below 20, and 21% above. Our DFT code gives the electrons' response and force constants. A repeat uses VASP. Our own scripts take slopes where runs give only forces or Berry phases, impose symmetry and sum rules, find the modes, and apply Gonze and Lee's formulas."}, "notes": ["Our DFT code calculated the response to a field and the vibrations at Γ by perturbation theory in BLYP, for the relaxed crystal."], "caution": "Some of these results are doubtful; see the notes after them.", "values": {"electronic_permittivity": 1.75, "static_permittivity": null, "refractive_index": 1.323, "birefringence": 0.529, "lowest_optical_vibration_at_Γ_in_cm⁻¹": -8, "highest_vibration_at_Γ_without_the_longitudinal_shift_in_cm⁻¹": 2179, "highest_vibration_at_Γ_with_the_longitudinal_shift_in_cm⁻¹": 2240}, "structure": {"origin_choice": 2, "cell": {"a": 18.216, "c": 5.836}, "sites": [["Cu", "8c", 0, 0, 0], ["N", "8d", 0, 0, 0.5], ["N", "16h", 0, 0.0171, 0.694]], "relaxed_in": "BLYP", "starting_structure": "a measured one from the Crystallography Open Database"}, "notes_on_the_results": {"notes": ["Electronic permittivity ε∞, with the ions held: 1.26 in the plane of a and b and 2.73 along c, with a mean of 1.75. Well below the gap and above the vibrations, the mean gives a refractive index of 1.323, and the birefringence is 0.529, with the higher index for a field along c.", "Born charges in e, as means over directions: Cu +0.48 (principal values +0.22, +0.30 and +0.93), N1 +1.88 (principal values 0.00, +0.07 and +5.57), N2 −1.18 (principal values −3.24, −0.19 and −0.12).", "The static permittivity is too unsure to count as a result. A polar vibration, at 1i cm⁻¹, is too near zero to tell whether the crystal would distort, since for such a vibration a real frequency under 25 cm⁻¹ can't be told from an imaginary one. From the electrons and the real vibrations alone, the static permittivity would be 1.32 in the plane of a and b and 3.26 along c, with a mean of 1.97.", "Optical vibrations at Γ, without the longitudinal shift, run from 8i to 2179 cm⁻¹, and number 45. Other imaginary ones lie at 2i, 2i and 1i cm⁻¹. The lowest one's kinetic energy is 100% N, and the highest one's 100% N. With the field that a long polar wave brings, the highest frequency in any direction is 2240 cm⁻¹.", "By site, the lowest vibration's kinetic energy is 100% N2."], "on_the_method": {"caveats": ["Other imaginary ones lie at 2i, 2i and 1i cm⁻¹.", "The static permittivity is too unsure to count as a result. A polar vibration, at 1i cm⁻¹, is too near zero to tell whether the crystal would distort, since for such a vibration a real frequency under 25 cm⁻¹ can't be told from an imaginary one."]}}, "run_times": {"this_calculation": ["Our DFT code, BLYP DFPT Γ-point phonons, permittivity and Born charges with their ground state (16 atoms, 24 k-points, 24-point k-mesh for the field's response in a reduced basis): 11 min on 16 vCPUs (AMD EPYC)."]}}